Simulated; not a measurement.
{"formula": "C7H8N2O3", "space_group": "Pnma", "property": "band gap", "method": {"name": "HSE06, without phonons or spin–orbit coupling, but for the values that name the coupling", "program": "dft", "known_error": ""}, "notes": ["Coordinates of k are in the reciprocal axes of the conventional cell."], "structure": {"cell": {"a": 15.892, "b": 6.192, "c": 7.07}, "sites": [["C", "4c", 0.0049, 0.25, 0.0988], ["C", "4c", 0.0138, 0.25, 0.2983], ["C", "4c", 0.2679, 0.25, 0.654], ["C", "4c", 0.3535, 0.25, 0.3805], ["C", "4c", 0.3604, 0.25, 0.1812], ["C", "4c", 0.4252, 0.25, 0.4883], ["C", "4c", 0.4377, 0.25, 0.0963], ["H", "4c", 0.0867, 0.25, 0.5343], ["H", "4c", 0.1423, 0.25, 0.3208], ["H", "4c", 0.2014, 0.25, 0.6887], ["H", "4c", 0.3033, 0.25, 0.097], ["H", "4c", 0.4233, 0.25, 0.6405], ["H", "4c", 0.443, 0.25, 0.9435], ["H", "8d", 0.2026, 0.6051, 0.213], ["O", "4c", 0.0634, 0.25, 0.804], ["O", "4c", 0.148, 0.25, 0.0454], ["O", "4c", 0.2743, 0.25, 0.4524], ["N", "4c", 0.0755, 0.25, 0.9778], ["N", "4c", 0.0873, 0.25, 0.3915]], "relaxed_in": "r²SCAN+rVV10", "starting_structure": "a measured one from the Crystallography Open Database"}, "values": {"band_gap_eV": 2.26, "gap_type": "indirect", "valence_top_at": "Γ", "conduction_bottom_at": "zone-boundary point k = (0, 0.5, 0.5)", "least_direct_gap_eV": 2.33, "least_direct_gap_at": "Γ", "band_gap_with_spin_orbit_eV": 2.26}, "ground_state": {"method": "r²SCAN+rVV10", "program": "dft", "energy_above_hull_meV_per_atom": 372, "band_gap_eV": 1.58, "magnetic_order": "none"}, "notes_on_the_results": {"notes": ["Spin–orbit coupling doesn't change the gap in r²SCAN on this structure, and so is taken not to change HSE06's."]}, "run_times": {"this_property": ["HSE06 single point with band energies (80 atoms, 18 k-points, bands at 6 k-points): 31 s on 32 vCPUs (AMD EPYC).", "r²SCAN single point, 2 runs (80 atoms): 8 s (18 k-points) and 15 s (60 k-points) on 16 vCPUs (AMD EPYC).", "r²SCAN single point with band energies, 2 runs (80 atoms, 18 k-points): 13 s (bands at 37 k-points) and 19 s (bands at 15 k-points) on 16 vCPUs.", "r²SCAN+SOC single point with band energies (80 atoms, 18 k-points, with a search for the band edges over many further k-points): 30 s on 16 vCPUs (AMD EPYC).", "Together these used 39 vCPU-minutes.", "Of these, the runs added for a study of the band edges with spin–orbit coupling (methods run: r²SCAN, r²SCAN+SOC) used 23 vCPU-minutes.", "A calculation may also rest on runs that weren't added for it."]}}